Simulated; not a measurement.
{"formula": "Rb4AcNp3O12", "space_group": "Im-3m", "property": "relaxed structure and formation energy", "method": {"name": "r²SCAN", "program": "dft", "known_error": "On compounds of Pa to Cm in our tests, with or without rVV10, it missed over 50 measured formation enthalpies by 0.07 to 0.08 eV per atom and 147 volumes by 2.2% on average."}, "notes": ["A learned potential took the relaxation's first steps, and DFT finished it. No distortion of lower symmetry was looked for, except any that an order of spins or orbitals brings, so the crystal may be unstable against one.", "The values with spin–orbit coupling rest on a further run, with no atom moved and the spins started along c. All the others leave it out. With Pa to Cm we haven't tested the coupling's effect on the formation energy against measurement, and it can differ much between functionals and between programs.", "The hull is built from a list of measured and predicted phases of these elements, in the same method. Most of those were relaxed by a learned potential and then loosely by DFT, which in a few left the potential's cell as it was.", "In our tests the cohesive energies of Th to Cm missed by up to 1 eV per atom.", "A label such as O1 counts that element's sites, in the structure's order.", "The formation energy is relative to bcc Rb, fcc Ac, α-Np and O₂ molecules.", "Our list of phases has no other structure of this formula, so none was compared.", "A partly filled 5f shell has several states in r²SCAN, and a calculation can end in one that is up to 0.1 eV per atom above the lowest, with another gap and another ranking of the magnetic orders.", "The moments on neptunium are the spins alone, without the orbital moment, which opposes the spin and is usually as large or larger. The real moments on neptunium, and their order, may be quite different, or they may vanish.", "Actinium and neptunium have no stable isotopes, so this crystal is radioactive.", "Its band edges weren't searched for again with spin–orbit coupling, so its gap with that may be too wide. Its two gaps alone don't show whether spin–orbit coupling has inverted the bands.", "With spin–orbit coupling a gap in r²SCAN is usually too narrow, unless the bands are inverted, so it needn't be nearer the real one than the gap without.", "r²SCAN can choose the wrong magnetic order, or give one to a crystal that really has none."], "caution": "Some of these results are doubtful; see the notes after them.", "structure": {"cell": {"a": 8.79}, "sites": [["Rb", "8c", 0.25, 0.25, 0.25], ["Ac", "2a", 0, 0, 0], ["Np", "6b", 0, 0.5, 0.5], ["O", "12d", 0.25, 0, 0.5], ["O", "12e", 0.277, 0, 0]], "relaxed_in": "r²SCAN", "before_relaxation": {"source": "a calculated one from the Alexandria database", "space_group": "Im-3m", "cell": {"a": 8.848}, "sites": [["Rb", "8c", 0.25, 0.25, 0.25], ["Ac", "2a", 0, 0, 0], ["Np", "6b", 0, 0.5, 0.5], ["O", "12d", 0.25, 0, 0.5], ["O", "12e", 0.2764, 0, 0]]}}, "values": {"formation_energy_eV_per_atom": -2.936, "energy_above_hull_meV_per_atom": 36, "cohesive_energy_eV_per_atom": 5.62, "band_gap_eV": 0.64, "density_g_per_cm3": 7.2, "volume_Å3_per_atom": 16.98, "magnetic_order": "antiferromagnetic", "kind_of_order_is_decided_in_this_method": false, "net_moment_μB_per_formula_unit": 0.0, "formation_energy_with_spin_orbit_eV_per_atom": -2.969, "band_gap_with_spin_orbit_eV": 0.37, "dimensions_of_bonding": 3, "is_polar": false, "nearest_neighbours_Å": {"Np–O": 1.96, "Ac–O": 2.43, "Rb–O": 3.11}, "neighbours": {"Rb": "12 O (6 at 3.11 and 6 at 3.12 Å) [RbO₁₂ cuboctahedron]", "Ac": "6 O at 2.43 Å [AcO₆ octahedron]", "Np": "6 O (2 at 1.96 and 4 at 2.20 Å, the nearest two 180° apart) [NpO₆ octahedron, uneven bonds]", "O1": "2 Np at 2.20 Å (180° apart) and 4 Rb at 3.11 Å", "O2": "1 Np at 1.96 Å, 1 Ac at 2.43 Å and 4 Rb at 3.12 Å"}, "shortest_distances_of_other_pairs_Å": {"Rb–Ac": 3.81, "Rb–Np": 3.81}, "lowest_mixture_of_other_formulas": [{"formula": "Rb2NpO4", "space_group": "I4/mmm", "share_of_atoms": 0.7, "formation_energy_eV_per_atom": -2.708, "structure_is_from": "the Materials Project"}, {"formula": "AcNpO4", "space_group": "C2/c", "share_of_atoms": 0.3, "formation_energy_eV_per_atom": -3.589, "structure_is_from": "our own calculations"}], "energy_above_that_mixture_meV_per_atom": 36}, "notes_on_the_results": {"notes": ["Through its 6 O, Ac shares corners with 6 Np. Through its 6 O, Np shares corners with 2 Ac and 4 Np (Np–O–Np 180°). That count leaves out Rb.", "The magnetic order is undecided, since the lowest states are too close to rank with confidence.", "The gap depends on the order: in r²SCAN and on the same k-points, another state, with a net moment of 2.0 μB per formula unit, has a gap that is 0.15 eV narrower.", "In its magnetic order, a distortion shifts atoms by up to 0.09 Å, which is averaged out in the structure that is given. Before that averaging, 2/3 of Np has 6 O (2 at 1.97, 2 at 2.11 and 2 at 2.20 Å) and 1/3 has 6 O (2 at 1.95 and 4 at 2.29 Å).", "Whether the band gap is direct is left open, since the calculated cell, of 40 atoms, is nearly 8 copies of a smaller one, whose bands it folds together. r²SCAN puts the filled 5f levels of neptunium too high and the empty ones too low, so the real gap may be much wider than r²SCAN's, as it was by 1.5 to 2 eV in our tests of three dioxides."]}, "run_times": {"relaxation_and_ground_state": ["The learned potential PET-OMat, first guess at the structure, which DFT may not use (20 atoms): 9 s on 4 vCPUs (Intel Xeon).", "r²SCAN single point, 12 runs (20 atoms): from 24 s (5×5×5 k-mesh, light settings) to 2.9 min (4×4×4 k-mesh, spin-polarised, light settings) on 4 vCPUs (Intel Xeon), summing to 14 min.", "r²SCAN single point, 21 runs (spin-polarised): from 13 s (20 atoms, 7×7×7 k-mesh) to 4.5 min (40 atoms, 64 k-points, light settings) on 16 vCPUs, summing to 30 min.", "r²SCAN relaxation, 8 runs (spin-polarised): from 25 s (20 atoms, 5×5×5 k-mesh, 4 steps) to 14 min (40 atoms, 75 k-points, 8 steps) on 16 vCPUs, summing to 44 min.", "r²SCAN single point with band energies, 3 runs (40 atoms, spin-polarised): from 1.9 min (18 k-points, bands at 12 k-points) to 7.2 min (75 k-points, bands at 58 k-points) on 16 vCPUs (Intel Xeon), summing to 14 min.", "r²SCAN+SOC single point with band energies (40 atoms, 18 k-points, bands at 12 k-points): 19 min on 16 vCPUs (Intel Xeon).", "Together these used 29 vCPU-hours."]}}